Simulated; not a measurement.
{"formula": "Ca2PtAu", "space_group": "P2_1/m", "property": "Mössbauer parameters", "of": {"nucleus": "197Au"}, "method": {"name": "r²SCAN", "program": "dft", "known_error": "Those of linear gold(I) were 11 to 38% too small, and those of square-planar gold(III) up to 1.9 mm/s off, most of all where the measured one is near zero."}, "notes": ["Spin–orbit coupling is left out, which can move the gradients at and beside Pt and Au. In our tests it moved some heavy elements' by next to nothing, and Bi's in Bi₂Se₃ by over half.", "The line was fitted to shifts from −1.47 to +2.45 mm/s, so one outside that range may be further off."], "values": {"sites": {"Au": {"isomer_shift_mm_per_s": null, "quadrupole_splitting_mm_per_s": 1.84, "Vzz_1e21_V_per_m2": 15.9, "asymmetry": 0.75, "Vzz_axis": "along c"}}}, "structure": {"cell": {"a": 5.788, "b": 4.438, "c": 7.935, "beta": 110.36}, "sites": [["Ca", "2e", 0.2113, 0.25, 0.4343], ["Ca", "2e", 0.2269, 0.25, 0.9245], ["Pt", "2e", 0.6529, 0.25, 0.2898], ["Au", "2e", 0.666, 0.25, 0.7891]], "relaxed_in": "r²SCAN", "starting_structure": "a calculated one from the Alexandria database"}, "ground_state": {"method": "r²SCAN", "program": "dft", "energy_above_hull_meV_per_atom": 0, "magnetic_order": "none"}, "notes_on_the_results": {"notes": ["The parameters are for atoms at rest. Velocities are for the γ ray of 77.3 keV. The splitting has the sign of eQVzz, for the ground level's tabulated quadrupole moment Q of +547 mb (Stone, IAEA, INDC(NDS)-0833, 2021).", "At Au the isomer shift comes out as +6.78 mm/s.", "By Löwdin's projections in the DFT code, Au's d orbitals hold 9.71 electrons, and dxy + dx²−y² − (dxz + dyz)/2 − dz² is −0.02, with z along the axis of Vzz. These counts move charge from anions to cations, so they compare only between sites with like neighbours, and to about 0.03 electron. A positive imbalance makes Vzz more positive, but uneven p orbitals, which aren't counted, often outweigh it.", "The isomer shift is against a source in Pt, from the density at the nucleus by a straight line that is fitted to the measured shifts of 12 sites. It misses those by nearly a fifth of their range, so the shift isn't given as a value."]}, "run_times": {"this_property": ["r²SCAN single point with electric field gradients (8 atoms, 2,100 k-points): 35 s on 16 vCPUs (Intel Xeon).", "r²SCAN single point with electric field gradients on a coarser k-mesh as a check (8 atoms, 972 k-points): 3.4 min on 4 vCPUs (Intel Xeon).", "r²SCAN single point (8 atoms, 490 k-points): 14 s on 16 vCPUs (AMD EPYC).", "Together these used 27 vCPU-minutes."]}}